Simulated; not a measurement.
{"formula": "MgIr2Si2", "space_group": "I4/mmm", "property": "relaxed structure and formation energy", "method": {"name": "r²SCAN", "program": "our DFT code", "known_error": "On alloys and other crystals with few anions or none in our tests, it missed measured formation enthalpies by 0.05 eV per atom and volumes by 1.5% on average. Its competing phases and elements may have used any of our builds. Put on one zero, their energies agreed within 0.13 meV per atom in nine of ten, but about one magnetic run in fifty ended in another state."}, "notes": ["A learned potential took the relaxation's first steps, and DFT finished it. No distortion of lower symmetry was looked for, except any that an order of spins or orbitals brings, so the crystal may be unstable against one.", "The values with spin–orbit coupling rest on a further run, with no atom moved. All the others leave it out. In our tests on six compounds, our DFT code and VASP differed by 0.01 eV per atom on average in the coupling's effect on the formation energy.", "The hull is built from a list of measured and predicted phases of these elements, in the same method. Most of those were relaxed by a learned potential and then loosely by DFT, which in a few left the potential's cell as it was.", "In our tests the cohesive energies of 22 transition metals missed by 0.4 eV per atom on average, and a compound carries its elements' errors in proportion.", "The states at the Fermi level are averaged over about 0.1 eV.", "The formation energy is relative to hcp Mg, fcc Ir and diamond Si."], "values": {"formation_energy_eV_per_atom": -0.699, "energy_above_hull_meV_per_atom": 48, "cohesive_energy_eV_per_atom": 5.76, "band_gap_eV": 0.0, "states_at_fermi_level_per_eV_per_atom": 0.26, "unenhanced_sommerfeld_coefficient_mJ_per_K2_per_mol_of_atoms": 0.61, "density_g_per_cm3": 9.81, "volume_Å3_per_atom": 15.74, "magnetic_order": "none", "formation_energy_with_spin_orbit_eV_per_atom": -0.676, "band_gap_with_spin_orbit_eV": 0.0, "states_at_fermi_level_with_spin_orbit_per_eV_per_atom": 0.27, "dimensions_of_bonding": 3, "is_polar": false, "nearest_neighbours_Å": {"Si–Si": 2.32, "Ir–Si": 2.37, "Mg–Si": 3.1}, "neighbours": {"Mg": "8 Si at 3.10 Å and 8 Ir at 3.13 Å [2 more Si at 3.62 Å]", "Ir": "4 Si at 2.37 Å, 4 Ir at 2.87 Å and 4 Mg at 3.13 Å", "Si": "1 Si at 2.32 Å, 4 Ir at 2.37 Å and 4 Mg at 3.10 Å [1 more Mg at 3.62 Å]"}, "lowest_mixture_of_other_formulas": [{"formula": "MgIrSi", "space_group": "Pnma", "share_of_atoms": 0.6, "formation_energy_eV_per_atom": -0.757, "structure_is_from": "OQMD"}, {"formula": "IrSi", "space_group": "Pnma", "share_of_atoms": 0.4, "formation_energy_eV_per_atom": -0.731, "structure_is_from": "the Materials Project"}], "energy_above_that_mixture_meV_per_atom": 48}, "structure": {"cell": {"a": 4.058, "c": 9.557}, "sites": [["Mg", "2a", 0, 0, 0], ["Ir", "4d", 0, 0.5, 0.25], ["Si", "4e", 0, 0, 0.3786]], "relaxed_in": "r²SCAN", "before_relaxation": {"source": "a calculated one from the Alexandria database", "space_group": "I4/mmm", "cell": {"a": 4.088, "c": 9.614}, "sites": [["Mg", "2a", 0, 0, 0], ["Ir", "4d", 0, 0.5, 0.25], ["Si", "4e", 0, 0, 0.3793]]}}, "notes_on_the_results": {"notes": ["Another structure of this formula, one from Alexandria in space group P4/nmm, lies 21 meV per atom below the crystal. That structure has a formation energy of −0.719 eV per atom and 15.8 Å³ per atom, and is listed with 10 atoms in its primitive cell. On its own mesh of k-points, that structure's gap is zero in r²SCAN.", "No lower state came from starting with parallel spins."]}, "run_times": {"relaxation_and_ground_state": ["The learned potential PET-MAD, first guess at the structure, which DFT may not use (5 atoms): 17 s on 4 vCPUs (AMD EPYC).", "Our DFT code, r²SCAN single point, 5 runs (5 atoms): from 6 s to 14 s (both of those: 400 k-points, spin-polarised, light settings) on 4 vCPUs, summing to 45 s.", "Our DFT code, r²SCAN relaxation, 2 runs (5 atoms): 10 s (1,152 k-points, 4 steps) and 11 s (512 k-points, 5 steps) on 4 vCPUs (AMD EPYC).", "Our DFT code, r²SCAN single point with band energies (5 atoms, 576 k-points, bands at 284 k-points): 11 s on 4 vCPUs (AMD EPYC).", "Our DFT code, r²SCAN single point with density of states (5 atoms, 243 k-points, 1,944-point k-mesh for the density of states): 10 s on 4 vCPUs (AMD EPYC).", "Our DFT code, r²SCAN+SOC single point with density of states (5 atoms, 243 k-points, 1,944-point k-mesh for the density of states): 11 s on 16 vCPUs (AMD EPYC).", "Together these used 9.9 vCPU-minutes."]}}